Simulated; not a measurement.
{"film": "amorphous In–Ga–Zn oxide (In:Ga:Zn = 1:3:2)", "defect": "an oxygen vacancy", "method": "Plane-wave PAW DFT in VASP 6.6.1, with the potentials In_d, Ga_d_GW, Zn, O and H, at 450 eV, in a periodic amorphous cell of about 72 metal atoms, made self-consistent at the one k-point (¼, ¼, ¼). Each run begins with a rough one in PBEsol, which in a charged cell gives a BRMIX warning, as it starts from neutral atoms. Every run is a single point at a structure that r²SCAN relaxed in our DFT code, in a cell that a learned potential had quenched. A defect's structure is a minimum from a search about one site. It needn't be the lowest there, nor its charge the stable one. The cell has one defect for about 100 O, and a uniform background cancels any charge. Its O are matched to the perfect film's by the least movement, which also names any vacant site, and a distance from the defect is from the nearest of that site and its H. r²SCAN and LAK are meta-GGAs, and HSE06 is a screened hybrid. A shift is a core electron's binding energy, as XPS sees it, less its element's mean in the perfect cell. An initial-state shift has no hole, and is that of the depth of r²SCAN's 1s level, for the metals too. A shift with the hole comes from the cost in total energy of taking an electron from one atom's O 1s, In 3d, Ga 2p or Zn 2p shell and out of the cell, while the valence electrons relax, without spin, and the atoms and the other core electrons are held. That cost less the 1s level's depth is set against its mean over eight O, or two atoms of that metal, drawn at random from the perfect cell, and the difference is added to the initial-state shift. A defect's cell is aligned with the perfect one on the levels of the half of the atoms that lie furthest from the defect. The atoms described are any hydroxyl's O, the nearest metal to any H on metal and, where electrons are trapped, the nearby metal or pair of metals whose spheres gain most s electrons in r²SCAN. Beside an H, those must also match the metals that hold the electrons in our DFT code. If that leaves no O or no metal, the most changed one is added, which is that within 4 Å whose 1s level the defect moves most, up or down. In, Ga and Zn count as bonded to O within 2.65, 2.35 and 2.5 Å, and to H within 2.45, 2.2 and 2.25, and H to O within 1.3.", "film's_making": "The film is modelled by 8 cubic, periodic and stoichiometric cells of 168 atoms, with no surface and no hydrogen of their own. A learned potential cooled each from a melt, at 10 K/ps from 1,900 to 700 K, at no pressure. r²SCAN relaxed the cells to zero pressure, though a cube keeps a shear stress of about 1 GPa, and aged them: it put a vacancy (neutral, and +2) or a proton at each O, or a hydride beside each metal atom, relaxed, undid that and relaxed again, and kept any form that was over 0.04 eV lower with no O–O or metal–metal bond. A wider search can still find lower ones. A sputtered or ALD film isn't made so, and its structure may differ.", "known_errors": "An initial-state shift can have the wrong sign beside a defect: in our first 450 or so defects, r²SCAN's hole added 0.4 to 1.0 eV at a hydroxyl, and took 0.3 to 1.0 eV from a metal with trapped electrons, 0.2 ± 0.1 from a hydride's metal and 0.1 ± 0.2 from an O beside a vacancy. Beside a charged defect that was alone, with no free carriers, the shifts would be roughly 0.2 eV higher for each positive charge and lower for each negative one, which can be 100% of them, and that isn't added. The few drawn atoms leave the zero of the shifts with a hole unsure by about 0.04 eV, or 8% of a shift of 0.5 eV. In five defects' cells, a cutoff of 600 eV or four k-points moved r²SCAN's shifts by at most 0.01 eV, or 2% of their mean size. Between gases, such shifts were within about 5% of those of PySCF with all electrons, though each metal had only two or three gases. No larger cell was tried, and no second code has repeated a film.", "lab_check": "Against hydroxyls' measured O 1s shifts in eight crystalline hydroxides and oxyhydroxides, r²SCAN's were 14% (0.16 eV) off on average, mostly too small, which passes our bar of 25%. LAK's and HSE06's were 12% off. In amorphous InGaZnO₄, ZnGa₂O₄ and ZnAl₂O₄, seven separations of O 1s from a metal's line, less the same in that metal's own oxide, were 92% (0.23 eV) off in r²SCAN, which misses that bar, though the sources themselves scatter by 0.1 to 0.3 eV. The shifts of metal–metal bonds in GaSe and InSe had the right sign and were 33% too small, but are too few for a test. No shift at a vacancy or a hydride was checked.", "series": "XPS shifts: oxygen vacancies in amorphous In–Ga–Zn oxide (In:Ga:Zn = 1:3:2)", "cell": {"name": "cell 1, site 116", "atoms_with_no_defect": "In12 Ga36 Zn24 O96", "side_Å": 12.82, "film's_density_g/cm³": 5.48}, "charge": "+2", "metals_about_the_vacant_site_in_the_perfect_film": "InGa3", "atoms_within_4_Å_of_the_defect_or_described_below,_by_their_numbers_in_this_cell,_xyz_in_Å": "the vacant site: 0.00 0.00 0.00; Ga 34: 1.88 0.48 -0.97; O 132: 0.80 1.97 -0.71; O 136: -1.75 -0.42 -1.37; In 5: -1.46 1.68 -0.66; O 154: 2.37 -0.50 0.50; Ga 21: -0.50 -1.71 -1.73; O 163: 0.88 -0.49 -2.30; Ga 15: -1.22 0.05 2.34; O 157: -1.96 1.36 1.36; O 145: 0.55 0.34 2.78; O 137: -1.59 -1.61 1.82; Ga 46: 1.93 -0.77 2.21; O 98: 0.36 -2.98 -0.73; Zn 49: -0.52 -3.08 1.11; O 164: 1.11 -2.47 2.36; O 96: -1.31 2.16 -2.92; O 126: -1.26 3.74 0.25; In 4: -0.15 0.44 -3.94", "atoms": [{"line": "O 1s of atom 163", "is": "the most changed O within 4 Å", "neighbours_(and_how_many_O_each_metal_has)": "Ga at 1.92 Å (4 O), Ga at 1.93 Å (4 O), In at 2.14 Å (5 O)", "from_the_defect_Å": 2.51, "in_the_perfect_film": "Ga at 1.91 Å (4 O), Ga at 1.95 Å (5 O), Zn at 2.20 Å (5 O), In at 2.33 Å (6 O)", "moved_from_there_Å": 0.49, "initial-state_shift_in_r²SCAN_eV": 0.78, "of_which_the_change_from_the_perfect_film_eV": 0.43, "shift_with_the_hole_eV": {"r²SCAN": 0.65, "LAK": 0.69, "HSE06": 0.71}}, {"line": "Ga 2p of atom 21", "is": "the most changed metal within 4 Å", "neighbours": "O at 1.83, 1.83, 1.92 and 2.02 Å; nearest metal Zn at 2.89 Å", "from_the_defect_Å": 2.49, "in_the_perfect_film": "O at 1.81, 1.82, 1.87 and 1.91 Å; nearest metal Ga at 2.85 Å", "moved_from_there_Å": 0.73, "initial-state_shift_in_r²SCAN_eV": 0.65, "of_which_the_change_from_the_perfect_film_eV": 0.51, "shift_with_the_hole_eV": {"r²SCAN": 0.55, "LAK": 0.59, "HSE06": 0.59}}], "other_atoms_within_4_Å": {"columns": "the atom (and its neighbours), its distance from the defect in Å, its initial-state shift in r²SCAN, and the change in that from the perfect film, in eV", "rows": ["Ga 34 (4 O, was 5 O) 2.17 0.51 0.31", "O 132 (InGa2) 2.24 0.56 0.34", "O 136 (InGaZn) 2.26 -0.03 0.23", "In 5 (6 O) 2.32 -0.06 -0.20", "O 154 (Ga2Zn) 2.47 0.11 0.23", "Ga 15 (4 O) 2.64 0.23 0.29", "O 157 (InGa2) 2.75 -0.30 -0.22", "O 145 (Ga3) 2.85 0.97 0.18", "O 137 (GaZn2) 2.91 -0.23 -0.09", "Ga 46 (4 O) 3.04 0.36 0.04", "O 98 (Ga2Zn) 3.09 0.51 -0.12", "Zn 49 (5 O) 3.31 -0.06 -0.21", "O 164 (Ga2Zn2) 3.59 0.74 -0.03", "O 96 (In3Ga) 3.87 0.23 0.03", "O 126 (InZn3) 3.96 -0.31 -0.14", "In 4 (5 O, was 6 O) 3.96 0.45 0.26"]}, "initial-state_shifts_in_r²SCAN_of_the_cell's_95_O": {"mean_change_from_the_perfect_film_of_the_11_within_4_Å_eV": 0.08, "greatest_eV": {"here": 1.15, "at_the_same_sites_in_the_perfect_film": 0.79}, "number_over_+0.8_eV": {"here": 3, "at_the_same_sites_in_the_perfect_film": 0}}, "rough_addition_to_the_shifts_beside_the_defect_if_it_were_alone,_with_no_background_or_free_carriers,_as_a_point_charge_in_the_film's_calculated_static_permittivity_eV": 0.46, "mean_seconds_for_one_hole_on_16_vCPUs,_with_the_last_two_starting_from_r²SCAN's_orbitals": {"the start in PBEsol": 274, "r²SCAN": 465, "LAK": 464, "HSE06": 2608}, "run_times": ["r²SCAN ground state, with core levels and field gradients, in VASP, 2 runs (167 to 168 atoms): 764 to 867 s each on 16 vCPUs (AMD EPYC).", "single points with a core hole in r²SCAN, then LAK, then HSE06, in VASP, 2 runs (167 atoms): 3,501 to 4,124 s each on 16 vCPUs (AMD EPYC, Intel Xeon).", "LAK ground state, with core levels and field gradients, in VASP (167 atoms): 770 s on 16 vCPUs (AMD EPYC).", "HSE06 ground state, with core levels and field gradients, in VASP (167 atoms): 3,100 s on 16 vCPUs (Intel Xeon)."]}